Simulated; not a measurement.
{"what": "The least recoil energy that knocks O off a surface, as in sputtering and in the ion step of plasma atomic layer etching", "surface": "bare Al(110), then modified (added O: 2 in the cell, or 2.2 per nm²)", "kick": "It's given to the O atom, along the outward normal.", "series": "Other records change the material, its ending, the modifier, its coverage, the kicked atoms or the angle.", "method": "Born–Oppenheimer molecular dynamics in plane-wave PAW DFT, with r²SCAN in VASP, a cutoff of 400 eV and no dipole correction. It has a shifted 2×2 mesh, Gaussian smearing of 0.2 eV, whose free energy it follows, and the PAW files Al and O.", "search": "The kicked atoms are given one common velocity, and the rest start still, at 0 K. Velocity Verlet moves them on VASP's forces, with no thermostat and a time step that keeps each move under about 0.1 Å. As bonds stretch, the electrons are solved again from spin-polarised starts, and a lower state is taken. A trial near the threshold then goes back to about where that state became the lower. The energy that it still gains is added to the outward motion of the kicked atoms and their ligands. A trial ends once the leading atom has turned back, or has come clear, with whatever it carries, by 2.5 Å more than the covalent radii's sum and at least 4 Å, or by 0.8 Å less once it's over the whole slab and pulled by under 0.2 eV/Å. One that does neither in 1.6 ps or 700 steps, or that nears the slab's next image, counts as not leaving. One that is clear counts as leaving if it has energy to spare. That is its kinetic energy along the normal, less the binding that remains and the numerical drift of the total energy, of which a hot molecule, or one with atoms that weren't kicked, is charged only its rise's share. The binding comes from the slab and the fragment calculated apart, each neutral and as it stands. Kicks are tried until one that takes it off and one that doesn't lie within 6%. That assumes that a stronger kick never does less, which can fail where the atom runs into others or can take them with it. Where that seemed likely, a weaker kick was tried too.", "limits": "This is one site and one direction, and counts only the first flight. What leaves is taken to be neutral, and the electrons stay in their lowest state that was found. Their total spin is free to change, which a real flight may be too quick for, and would then cost more. There are no vibrations, which would spread the threshold, and no spin–orbit coupling, which would lower it for a heavy open-shell atom. It isn't the ion energy at which sputtering begins, since an ion passes on only part of its energy, and that has to be turned outwards.", "check_against_measurements": "Three thresholds in r²SCAN were checked against electron-beam damage. A threshold's largest part is the energy to free an atom, which was checked by 24 elements' cohesive energies, without zero-point or spin–orbit terms. In r²SCAN those are a mean of 0.36 eV (6%) off, and the differences between elements 0.51 eV (25%), of which 94% have the right sign. The three thresholds meet the marks that were set beforehand, but those differences miss theirs, of 20%, so a comparison between elemental solids is rough. Its bonds to other elements weren't checked.", "slab": "Al₆₄O₂, over 90 Å². The slab was cut from the bulk crystal, with 8 atomic layers. The lowest 3 are held at the bulk's places. The modified layer is the lowest, in r²SCAN+rVV10 in our DFT code, of those that learned potentials proposed after 6,607 trial structures. A plasma leaves a layer that is less ordered, and often thicker. Its lattice is r²SCAN+rVV10's, from our DFT code. Its free atoms were relaxed in r²SCAN in VASP, to a largest force of 0.03 eV/Å.", "threshold_in_r²SCAN": {"eV": 9.19, "between_eV": [9.186, 9.691], "found": "where the spare energy vanishes, by interpolation", "the_O_leaves_just_above_it_as": "O", "ratio_to_the_frozen_removal_energy": 1.24}, "the_kicked_atoms": {"about": "In r²SCAN, before the kick. Bonds are judged by distance, up to 1.25 times the covalent radii's sum, but none is counted between a compound's cations, and only one for an H on a non-metal. Bader's charges scatter by about 0.1 e between like atoms.", "kicked_mass_Da": 16.0, "depth_of_the_O_under_the_highest_atom_Å": 0.0, "bonds_to_the_rest_Å": {"O–Al": [1.81, 1.81, 1.89]}, "Bader_charges_e": {"the_kicked_O": -1.77, "mean_of_the_atoms_that_hold_it": {"Al": 0.84}}}, "frozen_removal_energy": {"about": "The energy to take the kicked atoms far away with every atom frozen, theirs and the slab's, as single points on the r²SCAN structure. The slab and the free atoms are each neutral, and each the lowest that a few starting spins led to. The other methods start from r²SCAN's electronic states, and only rVV10 has long-range dispersion. Nothing relaxes, so it's more than a desorption energy.", "eV": {"r²SCAN": 7.39, "r²SCAN+rVV10": 7.46, "PBEsol": 7.73, "RPBE": 6.83}, "the_methods": "agree that it costs energy", "spread_eV": 0.9, "spread_%_of_r²SCAN's": 12.2, "moments_in_r²SCAN_μB": {"free O": 2, "the slab that is left": 0.0}}, "trials_in_r²SCAN": [{"kick_eV": 9.186, "outcome": "O comes clear, but would fall back", "after_fs": 90, "steps_calculated": 54, "highest_rise_Å": 4.08, "kinetic_energy_along_the_normal_eV": 0.37, "spare_eV": -0.01, "drift_of_the_total_energy_%_of_the_kick": 0.1}, {"kick_eV": 9.691, "outcome": "O leaves", "after_fs": 71, "steps_calculated": 52, "highest_rise_Å": 4.1, "kinetic_energy_along_the_normal_eV": 1.08, "binding_that_remains_eV": 0.3, "spare_eV": 0.81, "gained_by_changes_of_spin_state_eV": 0.02, "drift_of_the_total_energy_%_of_the_kick": -0.2}, {"kick_eV": 10.64, "outcome": "O leaves", "after_fs": 55, "steps_calculated": 48, "highest_rise_Å": 3.94, "kinetic_energy_along_the_normal_eV": 2.41, "binding_that_remains_eV": 0.31, "spare_eV": 2.08, "gained_by_changes_of_spin_state_eV": 0.02, "drift_of_the_total_energy_%_of_the_kick": 0.2}], "the_slowest_flight_that_left": {"about": "In r²SCAN, after the kick of 9.691 eV. The rise, the kinetic energy and the pull are along the normal, for the centre of mass of the kicked atoms with any ligands that hung on them, less any that have broken away. Their moment is that within the PAW spheres, which hold only part of it.", "columns": ["fs", "rise_Å", "kinetic_energy_eV", "the_cell's_potential_energy_eV", "pull_back_eV_per_Å", "moment_μB"], "rows": [[5.07, 0.54, 8.6, 1.06, 3.68, 0.0], [10.69, 1.07, 6.29, 3.19, 4.68, 0.0], [16.22, 1.51, 4.31, 4.83, 4.29, 0.0], [24.2, 2.03, 2.98, 5.85, 1.8, 0.98], [33.48, 2.54, 2.11, 6.57, 1.38, 1.12], [44.23, 3.04, 1.56, 7.22, 0.81, 1.23], [56.26, 3.54, 1.26, 7.64, 0.44, 1.3], [69.23, 4.02, 1.1, 7.83, 0.23, 1.32]], "hardest_pull_eV_per_Å": 4.73, "at_a_rise_of_Å": 1.16, "as_O_comes_clear": {"angle_from_the_normal_deg": 26, "kinetic_energy_of_its_sideways_motion_eV": 0.25, "kinetic_energy_of_the_slab_eV": 0.48, "largest_move_of_an_atom_of_the_slab_Å": 0.72}}, "least_energy_of_a_particle_that_could_give_the_kick": {"about": "By the kinematics of one elastic head-on collision, from the r²SCAN threshold. They hold only for one direct hit from behind the atom, as by an electron that has crossed a thin foil, and aren't thresholds for a plasma's ions.", "an_ion_eV": {"He": 14.4, "Ne": 9.32, "Ar": 11.3, "Kr": 17.1, "Xe": 23.7}, "an_electron_keV": 63.1}, "tests_of_the_method": {"The frozen removal energy in r²SCAN on a shifted 3×4 mesh": {"eV": 7.37, "difference_eV": -0.02, "difference_%": -0.3}}, "structure": {"about": "In Å, with atoms counted from 0.", "cell": [[11.281, 0.0, 0.0], [0.0, 7.977, 0.0], [0.0, 0.0, 24.3]], "symbols": ["Al", "Al", "Al", "Al", "Al", "Al", "Al", "Al", "Al", "Al", "Al", "Al", "Al", "Al", "Al", "Al", "Al", "Al", "Al", "Al", "Al", "Al", "Al", "Al", "Al", "Al", "Al", "Al", "Al", "Al", "Al", "Al", "Al", "Al", "Al", "Al", "Al", "Al", "Al", "Al", "Al", "Al", "Al", "Al", "Al", "Al", "Al", "Al", "Al", "Al", "Al", "Al", "Al", "Al", "Al", "Al", "Al", "Al", "Al", "Al", "Al", "Al", "Al", "Al", "O", "O"], "positions": [[1.41, 1.994, 2.0], [1.41, 5.983, 2.0], [4.23, 1.994, 2.0], [4.23, 5.983, 2.0], [7.051, 1.994, 2.0], [7.051, 5.983, 2.0], [9.871, 1.994, 2.0], [9.871, 5.983, 2.0], [2.82, 3.988, 3.41], [2.82, 0.0, 3.41], [5.64, 3.988, 3.41], [5.64, 0.0, 3.41], [8.461, 3.988, 3.41], [8.461, 0.0, 3.41], [0.0, 3.988, 3.41], [0.0, 0.0, 3.41], [4.23, 5.983, 4.82], [4.23, 1.994, 4.82], [7.051, 5.983, 4.82], [7.051, 1.994, 4.82], [9.871, 5.983, 4.82], [9.871, 1.994, 4.82], [1.41, 5.983, 4.82], [1.41, 1.994, 4.82], [5.641, 0.009, 6.261], [5.641, 3.979, 6.261], [8.461, 0.009, 6.261], [8.461, 3.979, 6.261], [0.008, 0.0, 6.238], [0.008, 3.989, 6.238], [2.813, -0.001, 6.238], [2.813, 3.989, 6.238], [7.052, 1.994, 7.766], [7.051, 5.982, 7.681], [9.872, 1.994, 7.751], [9.869, 5.983, 7.71], [1.411, 1.994, 7.75], [1.411, 5.982, 7.727], [4.232, 1.994, 7.752], [4.234, 5.982, 7.709], [8.441, 3.957, 9.169], [8.44, 0.031, 9.168], [0.001, 3.977, 9.129], [0.001, 0.011, 9.129], [2.823, 3.977, 9.129], [2.823, 0.01, 9.129], [5.665, 3.957, 9.168], [5.665, 0.031, 9.168], [9.912, 5.982, 10.514], [9.844, 1.994, 10.622], [1.413, 5.982, 10.596], [1.414, 1.994, 10.631], [4.195, 5.982, 10.514], [4.264, 1.994, 10.623], [7.054, 5.982, 10.467], [7.054, 1.995, 11.157], [0.019, -0.005, 11.903], [0.019, 3.992, 11.903], [2.809, -0.006, 11.903], [2.809, 3.993, 11.903], [5.499, -0.149, 11.913], [5.498, 4.137, 11.913], [8.609, -0.149, 11.913], [8.61, 4.137, 11.913], [7.054, 3.376, 12.443], [7.054, 0.614, 12.443]], "held_atoms": [0, 1, 2, 3, 4, 5, 6, 7, 8, 9, 10, 11, 12, 13, 14, 15, 16, 17, 18, 19, 20, 21, 22, 23], "kicked_atoms": [64], "direction_of_the_kick": [0, 0, 1], "moves_of_over_0.2_Å_by_the_end_of_the_trial_at_9.691_eV": {"Al 54": [0.0, -0.16, 0.21], "Al 61": [0.24, -0.09, 0.67], "Al 63": [-0.24, -0.09, 0.67], "O 64": [0.0, 1.0, 4.1]}}, "run_times": ["r²SCAN relaxation in VASP (66 atoms): 723 s on 32 vCPUs (AMD EPYC).", "single point in VASP (r²SCAN), 7 runs (65 to 66 atoms): 193 to 633 s each on 32 vCPUs (AMD EPYC, Intel Xeon).", "single points of a free atom or molecule in VASP, in several spin states (r²SCAN) (1 atoms): 37 s on 16 vCPUs (AMD EPYC).", "a leg of a r²SCAN trajectory in VASP, 5 runs (66 atoms): 1,058 to 5,974 s each on 32 vCPUs (AMD EPYC, Intel Xeon).", "single points in VASP (r²SCAN, r²SCAN+rVV10, PBEsol, RPBE), 2 runs (65 to 66 atoms): 235 to 247 s each on 32 vCPUs (AMD EPYC).", "single points of a free atom or molecule in VASP, in several spin states (r²SCAN, r²SCAN+rVV10, PBEsol, RPBE) (1 atoms): 45 s on 16 vCPUs (AMD EPYC).", "r²SCAN single point in VASP, with Bader's charges by critic2 (66 atoms): 267 s on 32 vCPUs (AMD EPYC)."]}